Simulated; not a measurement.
{"formula": "BaMgF4", "space_group": "Cmc2_1", "property": "surface energy and band edges", "of": {"face": "(1 1 0)", "termination": "F, with Mg at 0.24 Å beneath it as cut"}, "method": {"name": "r²SCAN on a slab, with HSE06 for the band edges that are marked so", "program": "dft", "known_error": "In our tests on ten faces, ionisation energies were on average 0.4 eV off in HSE06 and 0.8 in r²SCAN, and up to 1.1 and 1.7 too low (MgO), and seven faces' affinities 0.3 and 0.4 eV off on average, and up to 0.9 and 1.2; the surface energy is untested."}, "notes": ["The band edges are the crystal's own, and leave out the face's states in the gap.", "The cut parts a slightly buckled plane of atoms, and a face that ends in the whole plane can have very different values.", "The cut breaks 13.7 Ba–F (2.61 to 2.87 Å) and 9.1 Mg–F (1.95 to 2.07 Å) bonds per nm², for the two new faces together.", "The slab is bare and stoichiometric. A learned potential (PET-OMat) chose its cut and starting positions, from which r²SCAN relaxed it, with its middle held. A reconstruction may have been missed.", "The remaining notes are on the crystal's structure and ground state.", "The gap of a halide in r²SCAN is typically 25 to 35% too narrow, by our tests."], "caution": "Some of these results are doubtful; see the notes after them.", "structure": {"cell": {"a": 4.124, "b": 14.477, "c": 5.819}, "sites": [["Ba", "4a", 0, 0.148, 0], ["Mg", "4a", 0, 0.4141, 0.0366], ["F", "4a", 0, 0.079, 0.5453], ["F", "4a", 0, 0.3039, 0.2337], ["F", "4a", 0, 0.333, 0.772], ["F", "4a", 0, 0.4753, 0.3462]], "relaxed_in": "r²SCAN", "starting_structure": "a measured one from the Crystallography Open Database", "slab": {"atoms": 60, "thickness_A": 19.8, "surface_cell": {"a": 5.82, "b": 7.53, "gamma": 90.0}}}, "values": {"surface_energy_J_per_m2": 0.7, "ionisation_energy_eV": 8.53, "electron_affinity_eV": 0.53, "ionisation_energy_hse06_eV": 9.6, "electron_affinity_hse06_eV": 0.29, "gap_at_face_eV": 7.14, "filled_surface_states_above_valence_top_eV": 0.32, "empty_surface_states_below_conduction_bottom_eV": 0.54, "tensile_surface_stress_averaged_over_directions_N_per_m": 0.9, "outer_atoms_move_out_from_slab_middle_A": {"F": 0.3}}, "ground_state": {"method": "r²SCAN", "program": "dft", "energy_above_hull_meV_per_atom": 4, "magnetic_order": "none"}, "notes_on_the_results": {"notes": ["Relaxing moves F atoms by up to 2.2 Å, so the values are of a face that has rearranged, and may no longer end as it was cut.", "The lowest of the face's empty states lies only 1.07 eV under the vacuum level, and so may reach well outside the face.", "The gap is wider than any in our tests, so the band edges may be off by more than in those.", "Another cut of this face gives 0.66 J/m²."]}, "run_times": {"this_property": ["The learned potential PET-OMat, first guess at the structure, which DFT may not use (12 atoms): 11 s on 4 vCPUs (AMD EPYC).", "The learned potential PET-OMat, screening and relaxations of candidate slabs, 3 runs (at most 128 atoms): from 44 s (1 face) to 6.7 min (13 faces) on 16 vCPUs (AMD EPYC), summing to 8.6 min.", "r²SCAN relaxation in a fixed cell (24 atoms, 12 k-points, cell with vacuum, 7 steps): 25 s on 4 vCPUs (Intel Xeon 6975P-C).", "r²SCAN relaxation in a fixed cell, 7 runs (cell with vacuum): from 24 s (36 atoms, 12 k-points, 5 steps) to 1.7 min (108 atoms, 6 k-points, 6 steps) on 16 vCPUs, summing to 5.5 min.", "r²SCAN single point, 9 runs: from 8 s (12 atoms, 80 k-points) to 69 s (72 atoms, 3 k-points, cell with vacuum) on 4 vCPUs, summing to 5.0 min.", "r²SCAN single point, 6 runs (cell with vacuum): from 19 s (36 atoms, 12 k-points) to 79 s (108 atoms, 8 k-points) on 16 vCPUs (AMD EPYC), summing to 4.0 min.", "r²SCAN single point with band energies, 4 runs (cell with vacuum): from 61 s (36 atoms, 20 k-points, bands at 33 k-points) to 4.1 min (108 atoms, 8 k-points, bands at 18 k-points) on 16 vCPUs, summing to 7.6 min.", "r²SCAN single point with band energies, 2 runs (12 atoms, bands at 1 k-point): 11 s (36 k-points) and 12 s (48 k-points) on 4 vCPUs (AMD EPYC).", "HSE06 single point with band energies (12 atoms, 36 k-points, bands at 3 k-points): 11 s on 16 vCPUs (AMD EPYC).", "HSE06 single point, 4 runs (cell with vacuum): from 1.7 min (24 atoms, 9 k-points) to 27 min (72 atoms, 3 k-points) on 16 vCPUs (AMD EPYC), summing to 42 min.", "Together these used 19 vCPU-hours.", "These runs were for 4 cuts of its faces together."]}}